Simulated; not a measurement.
{"formula": "Bi2TeO5", "space_group": "P2_1/c", "property": "spin–orbit splittings at the band edges", "method": {"name": "r²SCAN with spin–orbit coupling", "program": "dft", "known_error": "In our tests on 11 semiconductors with no atom heavier than tellurium, r²SCAN's split-off energies were typically 5% under the measured ones (in Carrier and Wei, arXiv:cond-mat/0403409), while its gaps are usually too narrow, and its spin splittings have had only one test against measurement (Sakano et al., arXiv:1205.3005)."}, "notes": ["The bands, and so the gap, were made self-consistent with spin–orbit coupling, with no atom moved.", "The crystal has an inversion, which with time reversal keeps every level twofold, so no band's spins are split.", "Coordinates of k are in the reciprocal axes of the conventional cell.", "The remaining notes are on the crystal's structure and ground state.", "With spin–orbit coupling a gap in r²SCAN is usually too narrow, so it needn't be nearer the real one than the gap without."], "caution": "The crystal's structure or ground state is in some doubt; see the notes after the results.", "structure": {"cell": {"a": 9.697, "b": 7.69, "c": 7.317, "beta": 100.2}, "sites": [["Bi", "4e", 0.0213, 0.0882, 0.2144], ["Bi", "4e", 0.3737, 0.1689, 0.0384], ["Te", "4e", 0.2736, 0.5936, 0.072], ["O", "4e", 0.1053, 0.6624, 0.8774], ["O", "4e", 0.1255, 0.0801, 0.9804], ["O", "4e", 0.2747, 0.1001, 0.3976], ["O", "4e", 0.3833, 0.0976, 0.7415], ["O", "4e", 0.4073, 0.7289, 0.9864]], "relaxed_in": "r²SCAN", "starting_structure": "a calculated one from the Alexandria database"}, "values": {"r²SCAN_gap_without_the_coupling_eV": 2.41, "r²SCAN_gap_with_the_coupling_eV": 2.18, "valence_top_at": "Γ", "conduction_bottom_at": "near k = (0.31, 0, −0.19)", "valence_spin_splitting_meV": 0, "valence_spin_splitting_coefficient_α_eV_Å": 0, "conduction_spin_splitting_meV": 0, "conduction_spin_splitting_coefficient_α_eV_Å": 0}, "measured": ["Measured on Bi2TeO5 (Aem2): band gap 3.21 eV."], "ground_state": {"method": "r²SCAN", "program": "dft", "energy_above_hull_meV_per_atom": 111, "magnetic_order": "none"}, "notes_on_the_results": {"notes": ["Without the coupling, neither edge is a threefold level that lies clear of the other bands, so no split-off energy is given.", "The remaining notes are on the crystal's structure and ground state.", "The crystal lies 111 meV per atom above another structure of this formula, a measured one (COD 9013141) in space group Aem2.", "The ground state's band edges weren't searched for again with spin–orbit coupling, so its gap with that may be too wide.", "Without spin–orbit coupling, a wide gap in r²SCAN of an oxide of Bi is typically within about 10% of the measured edge of absorption."]}, "run_times": {"this_property": ["r²SCAN+SOC single point with band energies (32 atoms, 24 k-points, with a search for the band edges over many further k-points): 46 s on 16 vCPUs (AMD EPYC)."]}}